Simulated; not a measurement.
{"formula": "CdGaIO6", "space_group": "P-31c", "property": "band gap under pressure", "method": {"name": "r²SCAN, from cells of slightly less and more volume with the shape and atoms relaxed, at 0 K", "program": "dft", "known_error": "In our tests of r²SCAN on nine mostly stiff crystals without moments, the gap's dE/d ln V was on average 1.0 eV from the measured one and its dE/dP 7 meV per GPa, though a soft crystal's error per GPa can be many times that."}, "notes": ["The slopes leave out spin–orbit coupling, which can change them.", "The remaining notes are on the crystal's structure and ground state.", "The gap of an oxide of Zn, Cd, In or tetravalent Sn in r²SCAN is often half the real one."], "structure": {"cell": {"a": 5.098, "c": 9.68}, "sites": [["Cd", "2b", 0, 0, 0], ["Ga", "2c", "1/3", "2/3", 0.25], ["I", "2d", "2/3", "1/3", 0.25], ["O", "12i", 0.0137, 0.3756, 0.6408]], "relaxed_in": "r²SCAN", "starting_structure": "a calculated one from the Alexandria database"}, "values": {"gap_slope_with_pressure_meV_per_GPa": 37.8, "gap_slope_with_log_volume_eV": -4.53, "least_direct_gap_slope_with_log_volume_eV": -4.35, "hydrostatic_bulk_modulus_GPa": 120}, "ground_state": {"method": "r²SCAN", "program": "dft", "energy_above_hull_meV_per_atom": 0, "band_gap_eV": 2.3, "band_gap_with_spin_orbit_eV": 2.31, "magnetic_order": "none"}, "notes_on_the_results": {"notes": ["With 2% less and more volume (steps of 0.02 in ln V), and the shape and atoms relaxed, the pressure changes by +2.52 and −2.28 GPa, which is a bulk modulus of 120 GPa. Each 1% of volume changes a by 0.19% and c by 0.63%.", "The r²SCAN gap changes by +89 meV when squeezed and by −92 meV when stretched, so dE/d ln V is −4.53 eV and dE/dP is 37.8 meV per GPa.", "The least direct gap changes by +85 meV when squeezed and by −88 meV when stretched, so its dE/d ln V is −4.35 eV and its dE/dP is 36.3 meV per GPa."]}, "run_times": {"this_property": ["r²SCAN relaxation in a fixed cell, 5 runs (18 atoms, 256 k-points): from 5 s (1 step) to 24 s (4 steps) on 16 vCPUs, summing to 47 s.", "r²SCAN single point with band energies, 3 runs (18 atoms, 48 k-points, bands at 28 k-points): 6 to 7 s each on 4 vCPUs (AMD EPYC), summing to 19 s.", "Together these used 14 vCPU-minutes."]}}